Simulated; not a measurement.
{"formula": "KCaPu2Br8", "space_group": "P2/m", "property": "electric field gradients and quadrupole couplings", "method": {"name": "r²SCAN+U (U = 1 eV on Pu)", "program": "dft", "known_error": "In our tests on 74 crystals, none a known magnet or with a U, 83 quadrupole couplings lay typically 10% from the measured ones, but small ones can be far off, and in four salts with nearly degenerate d orbitals Fe's Mössbauer splittings were mostly 1.6 to 3 times too large."}, "notes": ["The gradients are for atoms at rest. Vzz is the tensor's principal value of largest size. A coupling is the size of eQVzz/h, for the isotope's tabulated quadrupole moment Q (Stone, IAEA, INDC(NDS)-0833, 2021). A site's number counts its element's sites in the structure's order.", "Spin–orbit coupling is left out, which can move the gradients at and beside Pu. In our tests it moved some heavy elements' by next to nothing, and Bi's in Bi₂Se₃ by over half.", "The gradients are those of the magnetic state, whose order, uneven filling of the orbitals or slight distortion can give a site a gradient or an asymmetry that the structure's symmetry forbids. Where it makes a site's atoms differ, the largest is given. An NQR line leaves out the hyperfine field of that order, which would split it.", "The remaining notes are on the crystal's structure and ground state.", "In our tests, r²SCAN+U put plutonium's dihalides, Pu₂Cl₅ and Pu₂Br₅ 40 to 110 meV per atom below mixtures of the metal and the trihalide. That is doubtful, since a study of the phase diagram of Pu and PuCl₃ found no lower chloride (Los Alamos report LADC-5728).", "The ground state's moments on plutonium are the spins alone, without the orbital moments that spin–orbit coupling brings. The real moments on plutonium, and their order, may be quite different, and in many such metals they vanish.", "r²SCAN+U can choose the wrong magnetic order, or give one to a crystal that really has none."], "caution": "Some of these results are doubtful; see the notes after them.", "structure": {"cell": {"a": 6.798, "b": 9.12, "c": 7.095, "beta": 91.32}, "sites": [["K", "1a", 0, 0, 0], ["Ca", "1b", 0, 0.5, 0], ["Pu", "2l", 0.5, 0.2523, 0.5], ["Br", "2m", 0.2676, 0, 0.6345], ["Br", "2n", 0.2589, 0.5, 0.6606], ["Br", "4o", 0.2459, 0.2739, 0.1609]], "relaxed_in": "r²SCAN+U (U = 1 eV on Pu)", "starting_structure": "a calculated one from the Alexandria database"}, "values": {"sites": {"K": {"Vzz_1e21_V_per_m2": -0.6, "asymmetry": 0.34, "isotope": "39K", "quadrupole_coupling_size_MHz": 0.88, "highest_NQR_line_MHz": 0.449}, "Ca": {"Vzz_1e21_V_per_m2": 1.9, "asymmetry": 0.17, "isotope": "43Ca", "quadrupole_coupling_size_MHz": 1.87, "highest_NQR_line_MHz": 0.4}, "Pu": {"Vzz_1e21_V_per_m2": null}, "Br1": {"Vzz_1e21_V_per_m2": -7.94, "asymmetry": 0.62, "Vzz_axis": "at 86° to its shortest bond (to Pu)", "isotope": "79Br", "quadrupole_coupling_size_MHz": 59.3, "highest_NQR_line_MHz": 31.5}, "Br2": {"Vzz_1e21_V_per_m2": -12.8, "asymmetry": 0.46, "Vzz_axis": "at 80° to its shortest bond (to Ca)", "isotope": "79Br", "quadrupole_coupling_size_MHz": 95.9, "highest_NQR_line_MHz": 49.6}, "Br3": {"Vzz_1e21_V_per_m2": 11.2, "asymmetry": 0.47, "Vzz_axis": "at 28° to its shortest bond (to Ca)", "isotope": "79Br", "quadrupole_coupling_size_MHz": 83.3, "highest_NQR_line_MHz": 43.1}}}, "ground_state": {"method": "r²SCAN+U", "program": "dft", "energy_above_hull_meV_per_atom": 26, "magnetic_order": "ferromagnetic", "kind_of_order_is_decided_in_this_method": false}, "notes_on_the_results": {"notes": ["In 10²¹ V/m², Vzz comes out as −13.5 (asymmetry 0.33) at Pu. That isn't given as a value, since the f shell may be partly filled, and this calculation can't be relied on for which of its orbitals are filled.", "By Löwdin's projections, Br1's p orbital along the axis of Vzz holds 1.85 electrons, and the two across it 1.78 each on average; Br2's p orbital along the axis of Vzz holds 1.86 electrons, and the two across it 1.77 each on average; Br3's p orbital along the axis of Vzz holds 1.76 electrons, and the two across it 1.87 each on average. These counts move charge from anions to cations, so they compare only between sites with like neighbours, and to about 0.03 electron. In our tests an imbalance of under 0.2 electron followed the gradient poorly.", "At K and Ca, a coarser mesh of k-points may change the gradient by up to a quarter, or by 0.04 × 10²¹ V/m² where it is small.", "The remaining notes are on the crystal's structure and ground state.", "The magnetic order is undecided, since the lowest states are too close to rank with confidence.", "The electrons with a U may settle in several states, and this is the lowest that a search found in this cell.", "The ground state's Fermi level lies about 0.1 eV above a gap of about 0.9 eV, with 1 electron between them for every 12 atoms, and about 0.2 eV below a gap of about 0.7 eV, with 1 hole between them for every 12 atoms.", "The crystal comes out as a metal with its U, which suits insulators: a U favours moments, and an order of charges or orbitals that would open a gap can be missed."]}, "run_times": {"this_property": ["r²SCAN+U single point with electric field gradients, 2 runs (12 atoms, spin-polarised): 2.0 min (200 k-points) and 3.5 min (420 k-points) on 16 vCPUs (Intel Xeon).", "r²SCAN+U single point (12 atoms, 224 k-points, spin-polarised): 2.5 min on 16 vCPUs (Intel Xeon).", "Together these used 2.1 vCPU-hours."]}}